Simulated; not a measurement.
{"formula": "BaNpO4(OH)·H2O", "space_group": "P-1", "property": "relaxed structure and formation energy", "method": {"name": "r²SCAN", "program": "dft", "known_error": "On compounds of Pa to Cm in our tests, with or without rVV10, it missed over 50 measured formation enthalpies by 0.07 to 0.08 eV per atom and 147 volumes by 2.2% on average."}, "notes": ["The values with spin–orbit coupling rest on a further run, with no atom moved. All the others leave it out. With Pa to Cm we haven't tested the coupling's effect on the formation energy against measurement, and it can differ much between functionals and between programs.", "The hull is built from a list of measured and predicted phases of these elements, in the same method. Most of those were relaxed by a learned potential and then loosely by DFT, which in a few left the potential's cell as it was.", "In our tests the cohesive energies of Th to Cm missed by up to 1 eV per atom.", "The formation energy leaves out zero-point energy, which matters with so much hydrogen.", "A label such as Np1 counts that element's sites, in the structure's order.", "The formation energy is relative to bcc Ba, α-Np, O₂ molecules and H₂ molecules.", "Our list of phases has no other structure of this formula, so none was compared.", "Neptunium has no stable isotope, so this crystal is radioactive.", "Where empty 5f levels set the gap, that in r²SCAN can be far narrower than a hybrid functional's, and we haven't tested it against measurement.", "With spin–orbit coupling a gap in r²SCAN is usually too narrow, so it needn't be nearer the real one than the gap without."], "values": {"formation_energy_eV_per_atom": -2.191, "energy_above_hull_meV_per_atom": 30, "cohesive_energy_eV_per_atom": 4.96, "band_gap_eV": 1.69, "gap_is_direct": true, "least_direct_gap_eV": 1.69, "density_g_per_cm3": 5.45, "volume_Å3_per_atom": 13.12, "magnetic_order": "none", "formation_energy_with_spin_orbit_eV_per_atom": -2.217, "band_gap_with_spin_orbit_eV": 1.36, "least_direct_gap_with_spin_orbit_eV": 1.36, "dimensions_of_bonding": 3, "is_polar": false, "nearest_neighbours_Å": {"O–H": 0.97, "Np–O": 1.88, "Ba–O": 2.66}, "neighbours": {"Ba": "9 O at 2.66 to 3.10 Å", "Np1 and Np2": "6 O (4 at 1.88 to 1.89 and 2 at 2.37 to 2.39 Å) [NpO₆ octahedron, uneven bonds, angles 86 to 94°]", "O1, O2, O3 and O6": "1 Np at 1.88 to 1.89 Å and 2 Ba at 2.66 to 3.10 Å", "O4": "1 H at 0.97 Å and 2 Np at 2.37 and 2.39 Å (Np–O–Np 125°)", "O5": "2 H at 0.97 and 0.98 Å (109° apart) and 1 Ba at 2.84 Å", "H1, H2 and H3": "1 O at 0.97 to 0.98 Å, facing 1 O at 1.91 to 1.94 Å (O–H···O 152 to 162°)"}, "shortest_distances_of_other_pairs_Å": {"Ba–Np": 3.82, "Ba–Ba": 3.96}, "lowest_mixture_of_other_formulas": [{"formula": "BaNpO4", "space_group": "Pbcm", "share_of_atoms": 0.545, "formation_energy_eV_per_atom": -3.286, "structure_is_from": "the Materials Project"}, {"formula": "H2O", "space_group": "Cmc2_1", "share_of_atoms": 0.409, "formation_energy_eV_per_atom": -1.045, "structure_is_from": "the Materials Project"}, {"formula": "O2", "space_group": "C2/m", "share_of_atoms": 0.045, "formation_energy_eV_per_atom": -0.028, "structure_is_from": "the Materials Project"}], "energy_above_that_mixture_meV_per_atom": 30}, "structure": {"cell": {"a": 6.79, "b": 7.009, "c": 7.406, "alpha": 89.58, "beta": 65.52, "gamma": 66.42}, "sites": [["Ba", "2i", 0.2089, 0.4601, 0.167], ["Np", "1a", 0, 0, 0], ["Np", "1h", 0.5, 0.5, 0.5], ["O", "2i", 0.0754, 0.2341, 0.9799], ["O", "2i", 0.2108, 0.4918, 0.54], ["O", "2i", 0.2475, 0.8418, 0.0712], ["O", "2i", 0.2938, 0.8658, 0.6585], ["O", "2i", 0.3207, 0.0808, 0.3245], ["O", "2i", 0.4648, 0.4384, 0.7554], ["H", "2i", 0.2667, 0.9543, 0.5612], ["H", "2i", 0.3443, 0.964, 0.2354], ["H", "2i", 0.4774, 0.061, 0.3121]], "relaxed_in": "r²SCAN", "before_relaxation": {"source": "a calculated one from the Materials Project", "space_group": "P-1", "cell": {"a": 6.905, "b": 7.083, "c": 7.445, "alpha": 89.43, "beta": 65.5, "gamma": 66.55}, "sites": [["Ba", "2i", 0.208, 0.4585, 0.1683], ["Np", "1a", 0, 0, 0], ["Np", "1h", 0.5, 0.5, 0.5], ["O", "2i", 0.0791, 0.2323, 0.9764], ["O", "2i", 0.2122, 0.4895, 0.5415], ["O", "2i", 0.2429, 0.8435, 0.0776], ["O", "2i", 0.2913, 0.8635, 0.6615], ["O", "2i", 0.3209, 0.0716, 0.3238], ["O", "2i", 0.4653, 0.4396, 0.7574], ["H", "2i", 0.2701, 0.9523, 0.5612], ["H", "2i", 0.3261, 0.9637, 0.2363], ["H", "2i", 0.484, 0.0439, 0.2952]]}}, "notes_on_the_results": {"notes": ["DFT reaches this structure both by itself and after a learned potential has taken the relaxation's first steps. No distortion of lower symmetry was looked for, except any that an order of spins or orbitals brings, so the crystal may be unstable against one.", "Through its 9 O, Ba shares a face with 1 Ba, edges with 2 Ba and 2 Np, and corners with 4 Np. Through its 6 O, each Np shares edges with 2 Ba, and corners with 4 Ba and 2 Np (Np–O–Np 125°).", "No moments survive from a start with parallel spins.", "The band gap is direct, at the zone-boundary point k = (0, 0.5, −0.5). The conduction bands are as low at Γ, to within 0.01 eV. Here k is in the reciprocal axes of the conventional cell."]}, "run_times": {"relaxation_and_ground_state": ["The learned potential PET-OMat, first guess at the structure, which DFT may not use (22 atoms): 12 s on 4 vCPUs (AMD EPYC).", "r²SCAN single point, 5 runs (22 atoms): from 16 s to 74 s (both of those: 36 k-points, spin-polarised) on 16 vCPUs (AMD EPYC), summing to 3.3 min.", "r²SCAN single point (22 atoms, 3×3×3 k-mesh): 18 s on 4 vCPUs (AMD EPYC).", "r²SCAN relaxation, 2 runs (22 atoms): 37 s (3×3×3 k-mesh, 7 steps) and 86 s (36 k-points, 11 steps) on 16 vCPUs.", "r²SCAN single point with band energies, 2 runs (22 atoms, 36 k-points): 13 s (bands at 30 k-points) and 30 s (bands at 126 k-points) on 16 vCPUs.", "r²SCAN+SOC single point with band energies, 2 runs (22 atoms, 3×3×3 k-mesh): 61 s (bands at 13 k-points) and 6.2 min (with a search for the band edges over many further k-points) on 16 vCPUs (AMD EPYC).", "Together these used 3.6 vCPU-hours."]}}